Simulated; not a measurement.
{"formula": "Tl3SbS3", "space_group": "R3m", "property": "point defect", "of": {"defect": "P on S's site"}, "method": {"name": "r²SCAN+rVV10 supercell at one k-point, searched from several starting structures in PBEsol, corrected for its size, and set against HSE06's band edges", "program": "VASP 6.6.1, with our DFT code for the band edges and the permittivity, and pydefect 0.10.1 for the correction", "known_error": "Twenty-four acceptors' levels were 0.26 eV from measured ones on average, and mostly too deep; formation energies were 0.5 eV off for Schottky and Frenkel pairs, nearly all in halides, and a like calculation of neutral oxygen vacancies was 0.8 eV off."}, "notes": ["Charges from +3 to −3 were calculated, in a supercell of 56 atoms whose images lie 12.1 Å apart. There, at one mean-value k-point, away from Γ, VASP relaxed 22 defect structures with PBEsol, and then, with r²SCAN+rVV10, the best at each charge that the defect held. A relaxation stops, often at its first step in the second functional, once it is predicted to gain under 4 meV more in the first or 8 meV in the second, and that gain is counted. One that runs out of steps may have up to 50 meV left. The size correction (after Kumagai and Oba) uses a static permittivity of 18 to 24 by axis.", "Only the nearest neighbours are listed, so longer bonds may be left out.", "The remaining notes are on the crystal's structure and ground state.", "The gap in r²SCAN+rVV10 is typically 20 to 30% too narrow, by our tests.", "With spin–orbit coupling a gap in r²SCAN+rVV10 is usually too narrow, so it needn't be nearer the real one than the gap without."], "caution": "Some of these results are doubtful; see the notes after them.", "structure": {"cell": {"a": 9.525, "c": 7.39}, "sites": [["Tl", "9b", 0.128, 0.872, 0], ["Sb", "3a", 0, 0, 0.5694], ["S", "9b", 0.13, 0.87, 0.411]], "relaxed_in": "r²SCAN+rVV10", "starting_structure": "a calculated one from the Materials Project"}, "values": {"stable_charges": null, "transition_levels": null, "formation_energy_with_fermi_level_at_valence_band_top_eV": null, "formation_energy_with_fermi_level_in_mid_gap_eV": null}, "ground_state": {"method": "r²SCAN+rVV10", "program": "our DFT code", "energy_above_hull_meV_per_atom": 0, "magnetic_order": "none"}, "notes_on_the_results": {"notes": ["The band edges are HSE06's, by our DFT code, 1.9 eV apart. Aligned by the mean electrostatic potential, HSE06's valence-band top lies 0.17 eV below r²SCAN+rVV10's, and its conduction-band bottom 0.18 eV above r²SCAN+rVV10's, whose gap is 1.58 eV with the supercell's settings. These values leave out spin–orbit coupling, which narrows the ground state's gap by 0.32 eV. Unless it is said below, a deep level stays put while those edges move, so its depth changes by that edge's shift.", "The defect's levels aren't settled, since at a charge of +3 the whole cell rearranged. Started from the same rearrangement, the perfect supercell gains nothing that matters in PBEsol, so the rearrangement is the defect's own, and reaches too far for this cell.", "The study goes on without counting those runs of the defect, so none of the numbers below is settled. As the Fermi level rises through the gap, the defect's charge goes from +2 to +1, then −1. (+2/+1) lies 0.45 eV above the valence-band top and 1.48 eV below the conduction-band bottom. (+1/−1) lies 0.81 eV above the valence-band top and 1.12 eV below the conduction-band bottom. It takes more than one electron at once (negative U), and there the charge 0 lies 0.13 eV higher. A missing state could only deepen the acceptor level.", "At a charge of −1, it has 1 Sb at 2.48 Å and 3 Tl at 2.96 Å, where S had 1 Sb at 2.44 Å and 3 Tl at 3.03 Å. At a charge of +1, it has 1 S at 2.19 Å and 1 Sb at 2.50 Å, where S had 1 Sb at 2.44 Å, and lies 0.9 Å off the site, and one S atom has moved 1.0 Å towards the defect's site. At a charge of +2, with one unpaired electron and 66% of the atoms' spin on one P and one S, it has 1 S at 2.06 Å and 1 Sb at 2.56 Å, where S had 1 Sb at 2.44 Å, and lies 1.0 Å off the site, and one Sb atom has moved 1.4 Å off its site.", "Formation energy, not settled: 1.52 eV with the Fermi level in mid-gap (0.41 eV at the valence-band top and 0.55 eV at the conduction-band bottom), under the conditions of growth that favour the defect most, with chemical potentials, counted from the elements at 0 K, of −0.37 eV for P and −0.74 eV for S, in equilibrium with elemental Sb, solid Tl₂S from the Materials Project and solid Tl₃PS₄ from the Materials Project.", "At a charge of +1 the defect can capture an electron from the conduction-band bottom, which frees 0.99 eV. Its luminescence isn't settled, since with the atoms held the charge of 0 didn't stay on the defect, so these numbers are only for information. The atoms then move, by 16.7 amu^½ Å in mass-weighted distance, and give 0.95 eV to phonons, so the emission peaks at 0.05 eV. Of that relaxation, 0.08 eV is the correction for the cell's size, mostly for the ions' polarisation beyond it. The motion and its forces are only those within the cell. By the forces that set off that motion, the phonons' mean energy is 5 meV, and so the Huang–Rhys factor is 197. That makes the band 0.16 eV wide at half its height in the cold, and 0.52 eV at 300 K. The two states' parabolas cross 0.00 eV up, which is the classical barrier to capture without light. Any error in HSE06's gap passes into these energies. This capture is at the level (+1/0), 0.94 eV above the valence-band top and 0.99 eV below the conduction-band bottom. That isn't among the levels above, since the state at a charge of 0 misses being stable by 0.13 eV where it comes nearest. In that state, with one unpaired electron and 50% of the atoms' spin on one P, it has 1 Sb at 2.50 Å and 3 Tl at 2.96 to 3.02 Å, where S had 1 Sb at 2.44 Å and 3 Tl at 3.03 Å.", "At a charge of +3 at least one starting structure didn't settle, or rearranged the whole cell, and is left out.", "These further numbers aren't settled. Another state at a charge of +3 isn't counted, since the whole cell rearranged. If it is counted, then by r²SCAN+rVV10's own states, at +3, +2, +1, 0 and −1, (+3/+2) lies 0.06 eV above the valence-band top."]}, "run_times": {"this_property": ["Our DFT code, r²SCAN single point, 2 runs (7 atoms): 7 s (54 k-points) and 9 s (6×6×6 k-mesh) on 4 vCPUs (AMD EPYC).", "Our DFT code, r²SCAN single point with band energies, 3 runs (7 atoms, 54 k-points): from 7 s (bands at 12 k-points) to 13 s (bands at 62 k-points) on 4 vCPUs (AMD EPYC), summing to 32 s.", "Our DFT code, HSE06 single point with band energies (7 atoms, 54 k-points, bands at 2 k-points): 30 s on 16 vCPUs (AMD EPYC).", "Our DFT code, r²SCAN single point with band energies (7 atoms, 100 k-points, bands at 4 k-points): 7 s on 4 vCPUs (AMD EPYC).", "Our DFT code, r²SCAN DFPT Γ-point phonons, permittivity and Born charges with their ground state (7 atoms, 100 k-points, further k-points of its own for the field's response): 26 s on 16 vCPUs (AMD EPYC).", "pydefect, finite-size charge corrections, 34 runs: 2 to 3 s each on 4 vCPUs (AMD EPYC), summing to 76 s.", "Its runs, timed or not, include those on the perfect crystal, and any on an element, but not those behind its hull of competing phases."]}}